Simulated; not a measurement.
{"formula": "RbCaCoCl5", "space_group": "C2/c", "property": "orbital make-up of the electronic states", "method": {"name": "r²SCAN+U+rVV10 (U = 2.3 eV on Co), with Löwdin's projections of the states", "program": "our DFT code", "known_error": "In our tests on eleven compounds of Cr to Ni, VASP's U, which acts on other orbitals than our DFT code's, gave the d states 1 to 9 points more of the valence edge, in one made the lowest empty state another band's, and moved the d states' centre up by up to 0.4 eV and the anion's p down by up to 0.6 in the five where those were compared, while another choice of orbitals often changes a share by 10 to 60% of itself."}, "notes": ["Our DFT code projects the states on free atoms' orbitals, made orthogonal by Löwdin's method, and our own script averages over energy, so counts and shares are approximate.", "A shell's centre is the mean energy of the middle 80% of its filled states, over all its element's atoms, and its marks are the means around their 10% and 90% points. Its count includes its share of the bonds, so a formally empty shell has one too.", "Energies are from the valence-band top, and states are counted down to −12 eV, or −17 for Rb 4p and Cl 3p. A shell may have gaps between its marks, so its centre is a mean and needn't be a level. Weight in a distant band can pull a mark far out, and the centre too.", "The U lowers the filled states of the shell that it acts on and raises the empty ones, so these figures depend on its size.", "The shares of the highest filled and the lowest empty state are means over any states that are degenerate with them. Those within 0.3 eV can differ, since a flatter band nearby can outweigh that state.", "The rest of the states lies in shells that aren't named, such as most elements' outer s, or in no orbital, as between the atoms. Most metals' empty p shells aren't projected on, so their neighbours' counts and shares take in part of that weight.", "The empty d shell of Ca is projected on for the shares, and not for the counts.", "The d shell of Ca is wide enough to take in part of the neighbours' states, so its weight in the filled states can be too high.", "These states are calculated without spin–orbit coupling, which would split Rb 4p.", "The remaining notes are on the crystal's structure and ground state.", "In our tests on five chlorides and bromides, the gap in r²SCAN with a U was up to 1.5 eV too narrow.", "r²SCAN+U+rVV10 can choose the wrong magnetic order, or give one to a crystal that really has none."], "caution": "The crystal's structure or ground state is in some doubt; see the notes after the results.", "structure": {"cell": {"a": 8.847, "b": 11.954, "c": 9.573, "beta": 112.72}, "sites": [["Rb", "4e", 0, 0.3494, 0.25], ["Ca", "4a", 0, 0, 0], ["Co", "4e", 0, 0.685, 0.25], ["Cl", "4e", 0, 0.0866, 0.25], ["Cl", "8f", 0.1154, 0.2089, 0.6195], ["Cl", "8f", 0.1806, 0.4249, 0.9369]], "relaxed_in": "r²SCAN+U+rVV10 (U = 2.3 eV on Co)", "starting_structure": "a calculated one from the Alexandria database"}, "values": {"filled_shells": {"Rb 4p": {"electrons_per_atom": 6.0, "centre_eV": -8.48, "lower_mark_eV": -8.5, "upper_mark_eV": -8.5}, "Co 3d": {"electrons_per_atom": 7.2, "centre_eV": -2.66, "lower_mark_eV": -4.4, "upper_mark_eV": -0.2}, "Cl 3p": {"electrons_per_atom": 5.7, "centre_eV": -1.42, "lower_mark_eV": -2.9, "upper_mark_eV": -0.5}}, "shares_within_0.3_eV_of_the_valence_band_top_percent": {"Cl 3p": 52, "Co 3d": 47, "Ca 3d": 1, "the rest": 1}, "shares_within_0.3_eV_of_the_conduction_band_bottom_percent": {"Co 3d": 86, "Cl 3p": 9, "Ca 3d": 1, "the rest": 5}, "shares_of_the_highest_filled_state_percent": {"Cl 3p": 51, "Co 3d": 48, "the rest": 1}, "shares_of_the_lowest_empty_state_percent": {"Co 3d": 84, "Cl 3p": 6, "Ca 3d": 4, "the rest": 5}, "other_spins_edge_below_the_valence_band_top_eV": 0.18, "other_spins_edge_above_the_conduction_band_bottom_eV": 1.57, "top_and_bottom_have_opposite_spins": false}, "ground_state": {"method": "r²SCAN+U+rVV10", "program": "our DFT code", "energy_above_hull_meV_per_atom": 41, "magnetic_order": "ferromagnetic", "kind_of_order_is_decided_in_this_method": false}, "notes_on_the_results": {"notes": ["The highest energy at which Rb 4p holds most of the states is −8.45 eV, and the next band begins 4.00 eV above that.", "The remaining notes are on the crystal's structure and ground state.", "The magnetic order is undecided, since the lowest states are too close to rank with confidence.", "The gap depends on the order: in r²SCAN+U+rVV10 and on the same k-points, another state, with opposed spins and no net moment, has a gap that is 0.08 eV wider.", "The electrons with a U may settle in several states, and this is the lowest that a search found in this cell."]}, "run_times": {"this_property": ["Our DFT code, r²SCAN+U+rVV10 single point with density of states, 2 runs (16 atoms, 48 k-points, 567-point k-mesh for the density of states, spin-polarised): 2.6 to 3.6 min each on 16 vCPUs (Intel Xeon).", "Of these, the runs added for the analysis of the shells (methods run: r²SCAN+U+rVV10) used 41 vCPU-minutes.", "Of these, the runs added for the analysis of the band edges (methods run: r²SCAN+U+rVV10) used 58 vCPU-minutes.", "A calculation may also rest on runs that weren't added for it."]}}